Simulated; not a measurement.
{"formula": "Be2B", "space_group": "Fm-3m", "property": "relaxed structure and ground state", "method": {"name": "r²SCAN+D4", "program": "dft", "in_general": "The crystal is relaxed with density functional theory in a plane-wave PAW code, using r²SCAN+D4, with spin. That is r²SCAN, a meta-GGA functional, with the D4 correction for dispersion forces. DFT starts from a learned potential's guess (PET-MAD or PET-OMat) where that lies near the starting structure, and from the starting structure too where the guess goes far. A few collinear magnetic orders are tried wherever a moment survives, and the relaxation keeps the starting symmetry unless such an order lowers it. All this is at 0 K, for perfectly ordered crystals, without zero-point energy, spin–orbit coupling or a Hubbard U. D4 adds an attraction between pairs of atoms, whose strength goes by their elements, their numbers of neighbours and their estimated charges, and a term for triples. For many elements the pairs' strength can change abruptly with the number of neighbours, which put steps of up to 40 meV per atom in the energies of their measured crystals as we scaled the cells. Such steps turned up with Be, Na, Mg, K, Ca, Cr, Mn, Fe, Co, Ni, Rb, Sr, Tc, Ru, Pd, In, Sn, Cs, Ba, Eu, Re, Os, Tl and Pb, though seldom with some of them. Smaller ones, of up to about 7 meV per atom, also turned up with some of the other elements, most often Mo and W."}, "notes": ["The dispersion term of r²SCAN+D4 can change abruptly with an atom's number of neighbours. As we scaled measured crystals' cells, this put steps of up to 23 meV per atom in the energies of some with Be. We didn't check this crystal or its elements' references for such a step. One could make its cell and energy wrong."], "values": {"volume_Å3_per_atom": 7.89, "density_g_per_cm3": 2.02, "formation_energy_eV_per_atom": 0.045, "band_gap_eV": 0.0, "magnetic_order": "none"}, "structure": {"cell": {"a": 4.557}, "sites": [["Be", "8c", 0.25, 0.25, 0.25], ["B", "4a", 0, 0, 0]], "relaxed_in": "r²SCAN+D4", "starting_structure": "a measured one from the Crystallography Open Database", "before_relaxation": {"space_group": "Fm-3m", "cell": {"a": 4.67}, "sites": [["Be", "8c", 0.25, 0.25, 0.25], ["B", "4a", 0, 0, 0]]}}, "measured": ["Measured at an unlisted temperature: a = 4.670 Å (Wyckoff, Crystal Structures, volume 1, 1963; COD 9009052). The relaxed volume is 7.1% smaller."], "notes_on_the_results": {"notes": ["Relaxed Be₂B: space group Fm-3m, 3 atoms in the primitive cell, 7.89 Å³ per atom, 2.02 g/cm³", "Neighbours: Be has 4 B at 1.97 Å and 6 Be at 2.28 Å [BeB₄ tetrahedron]. B has 8 Be at 1.97 Å [BBe₈ cube].", "Formation energy: 0.045 eV per atom, from hcp Be (space group P6_3/mmc) and α-rhombohedral B (space group R-3m).", "Magnetism: no moments survive from a start with parallel spins.", "Band gap (r²SCAN+D4): none, so it is a metal. The density of states at the Fermi level, averaged over about 0.1 eV, is 0.24 per eV per atom."]}, "run_times": {"this_calculation": ["r²SCAN+D4 single point, 3 runs (3 atoms): from 1 s (11×11×11 k-mesh, spin-polarised, light settings) to 2 s (7×7×7 k-mesh, spin-polarised) on 4 vCPUs, summing to 4 s.", "r²SCAN+D4 relaxation, 2 runs (3 atoms, 4 steps): 3 s (12×12×12 k-mesh) and 5 s (21×21×21 k-mesh) on 4 vCPUs.", "r²SCAN+D4 single point with band energies (3 atoms, 12×12×12 k-mesh, bands at 256 k-points): 1 s on 4 vCPUs (AMD EPYC).", "Together these used 52 vCPU-seconds."]}}